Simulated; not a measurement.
{"series": "A free film of non-polar orthorhombic (Pbcn) HfO2 with (100) faces, 6 layers of cations thick, bare", "what_changes": "the strain", "about": "These values are gathered from the members' own records, and the series may have further members that aren't given here. A pair of members is compared in the methods that have both. The methods disagree on it if two put it in opposite orders, each by more than any stated margin, and it's otherwise too close to tell if one is within that margin. Signs are counted likewise. A percentage is null where the mean size is within the margin. Agreement between methods doesn't show that they're right.", "quantities": [{"quantity": "the mean surface energy of its two faces, in J/m²", "methods_and_checks": ["Single points, in VASP unless another code is named, on r²SCAN+rVV10 structures that the learned potential PET-MAD searched, at 0 K with static nuclei. One-shot HSE06 is HSE06's energy and levels on r²SCAN+rVV10's orbitals, without self-consistency. r²SCAN+rVV10's bare surface energies, as means over Wulff shapes, against 17 measured on oxides, nearly all by calorimetry on powders: 28% off on average (our mark is 25%), and 7 are too large in size; the changes between them are 79% off (mark 50%), and 37 of 49 go the right way. This missed our marks. The measurements disagree too: monoclinic ZrO2 has 3.45 J/m² by its heat of solution (Radha et al., 2009), and 1.93 by that of adsorbing water (Drazin and Castro, 2015). r²SCAN+rVV10's shifts of the outer atoms, against 18 from diffraction on TiO2, Al2O3, MgO and ZnO: 64% off on average (our mark is 40%), and 12 are too large in size; 16 of 18 have the right sign. This missed our marks. A search with twice the effort, from another seed, found a lower form, by over 0.02 J/m², in 0 of 40 bare films that keep their phase. The largest gain was 0.00 J/m², or 0% of their mean surface energy. The records give the forms so found, but a film with no such start may have missed as much."], "members": [{"member": "at -3% biaxial strain", "note": "A film that we count as having left this phase is 0.66 J/m² lower in r²SCAN+rVV10. Any faces with which it leaves its phase are passed over, so its faces needn't be those that it has at other thicknesses.", "r²SCAN+rVV10": 2.5, "r²SCAN": 2.271, "PBEsol": 2.065, "LDA": 2.322, "one-shot HSE06": 2.192, "HSE06": 2.185}, {"member": "at -1.5% biaxial strain", "note": "A film that we count as having left this phase is 0.54 J/m² lower in r²SCAN+rVV10. Any faces with which it leaves its phase are passed over, so its faces needn't be those that it has at other thicknesses.", "r²SCAN+rVV10": 2.48, "r²SCAN": 2.247, "PBEsol": 2.059, "LDA": 2.264, "one-shot HSE06": 2.087, "HSE06": 2.079}, {"member": "at its crystal's own lattice", "note": "A film that we count as having left this phase is 0.37 J/m² lower in r²SCAN+rVV10. Any faces with which it leaves its phase are passed over, so its faces needn't be those that it has at other thicknesses.", "r²SCAN+rVV10": 2.347, "r²SCAN": 2.116, "PBEsol": 1.931, "LDA": 2.125, "one-shot HSE06": 1.948, "HSE06": 1.94}, {"member": "at +1.5% biaxial strain", "note": "A film that we count as having left this phase is 0.26 J/m² lower in r²SCAN+rVV10. Any faces with which it leaves its phase are passed over, so its faces needn't be those that it has at other thicknesses.", "r²SCAN+rVV10": 2.202, "r²SCAN": 1.974, "PBEsol": 1.793, "LDA": 1.977, "one-shot HSE06": 1.807, "HSE06": 1.799}, {"member": "at +3% biaxial strain", "note": "A film that we count as having left this phase is 0.20 J/m² lower in r²SCAN+rVV10. Any faces with which it leaves its phase are passed over, so its faces needn't be those that it has at other thicknesses.", "r²SCAN+rVV10": 2.052, "r²SCAN": 1.826, "PBEsol": 1.652, "LDA": 1.828, "one-shot HSE06": 1.658, "HSE06": 1.651}, {"member": "with its lattice free", "note": "It isn't the lowest form, as even at the crystal's own lattice a film that we count as having left this phase lies 0.30 J/m² lower in r²SCAN+rVV10.", "r²SCAN+rVV10": 2.283, "r²SCAN": 2.027, "PBEsol": 1.859, "LDA": 2.101, "one-shot HSE06": 1.86, "HSE06": 1.852}], "agreement": {"margin": 0.02, "all methods": {"on_each_member's_sign": {"agree": 6, "disagree": 0}, "on_each_pair's_order": {"agree": 14, "disagree": 0, "too_close_to_tell": 1}}, "r²SCAN against r²SCAN+rVV10": {"on_each_member's_sign": {"agree": 6, "disagree": 0}, "on_each_pair's_order": {"agree": 14, "disagree": 0, "too_close_to_tell": 1}, "mean_difference": -0.234, "mean_absolute_difference_as_percent_of_the_mean_size": 10.1, "mean_absolute_difference_in_changes_between_members_as_percent_of_their_mean_size": 5.3}, "PBEsol against r²SCAN+rVV10": {"on_each_member's_sign": {"agree": 6, "disagree": 0}, "on_each_pair's_order": {"agree": 14, "disagree": 0, "too_close_to_tell": 1}, "mean_difference": -0.417, "mean_absolute_difference_as_percent_of_the_mean_size": 18.1, "mean_absolute_difference_in_changes_between_members_as_percent_of_their_mean_size": 7.2}, "LDA against r²SCAN+rVV10": {"on_each_member's_sign": {"agree": 6, "disagree": 0}, "on_each_pair's_order": {"agree": 14, "disagree": 0, "too_close_to_tell": 1}, "mean_difference": -0.208, "mean_absolute_difference_as_percent_of_the_mean_size": 9.0, "mean_absolute_difference_in_changes_between_members_as_percent_of_their_mean_size": 11.7}, "one-shot HSE06 against r²SCAN+rVV10": {"on_each_member's_sign": {"agree": 6, "disagree": 0}, "on_each_pair's_order": {"agree": 14, "disagree": 0, "too_close_to_tell": 1}, "mean_difference": -0.385, "mean_absolute_difference_as_percent_of_the_mean_size": 16.7, "mean_absolute_difference_in_changes_between_members_as_percent_of_their_mean_size": 18.9}, "HSE06 against r²SCAN+rVV10": {"on_each_member's_sign": {"agree": 6, "disagree": 0}, "on_each_pair's_order": {"agree": 14, "disagree": 0, "too_close_to_tell": 1}, "mean_difference": -0.393, "mean_absolute_difference_as_percent_of_the_mean_size": 17.0, "mean_absolute_difference_in_changes_between_members_as_percent_of_their_mean_size": 19.1}}}, {"quantity": "the film's energy over the compound's usual crystal, in meV per cation", "methods_and_checks": ["Single points, in VASP unless another code is named, on r²SCAN+rVV10 structures that the learned potential PET-MAD searched, at 0 K with static nuclei. One-shot HSE06 is HSE06's energy and levels on r²SCAN+rVV10's orbitals, without self-consistency. r²SCAN+rVV10's bare surface energies, as means over Wulff shapes, against 17 measured on oxides, nearly all by calorimetry on powders: 28% off on average (our mark is 25%), and 7 are too large in size; the changes between them are 79% off (mark 50%), and 37 of 49 go the right way. This missed our marks. The measurements disagree too: monoclinic ZrO2 has 3.45 J/m² by its heat of solution (Radha et al., 2009), and 1.93 by that of adsorbing water (Drazin and Castro, 2015). r²SCAN+rVV10's shifts of the outer atoms, against 18 from diffraction on TiO2, Al2O3, MgO and ZnO: 64% off on average (our mark is 40%), and 12 are too large in size; 16 of 18 have the right sign. This missed our marks. A search with twice the effort, from another seed, found a lower form, by over 0.02 J/m², in 0 of 40 bare films that keep their phase. The largest gain was 0.00 J/m², or 0% of their mean surface energy. The records give the forms so found, but a film with no such start may have missed as much."], "members": [{"member": "at -3% biaxial strain", "note": "A film that we count as having left this phase is 0.66 J/m² lower in r²SCAN+rVV10. Any faces with which it leaves its phase are passed over, so its faces needn't be those that it has at other thicknesses.", "r²SCAN+rVV10": 880.9, "r²SCAN": 800.1, "PBEsol": 765.5, "LDA": 866.6, "one-shot HSE06": 752.0, "HSE06": 749.7}, {"member": "at -1.5% biaxial strain", "note": "A film that we count as having left this phase is 0.54 J/m² lower in r²SCAN+rVV10. Any faces with which it leaves its phase are passed over, so its faces needn't be those that it has at other thicknesses.", "r²SCAN+rVV10": 873.0, "r²SCAN": 781.2, "PBEsol": 759.2, "LDA": 860.4, "one-shot HSE06": 705.7, "HSE06": 703.1}, {"member": "at its crystal's own lattice", "note": "A film that we count as having left this phase is 0.37 J/m² lower in r²SCAN+rVV10. Any faces with which it leaves its phase are passed over, so its faces needn't be those that it has at other thicknesses.", "r²SCAN+rVV10": 845.7, "r²SCAN": 746.6, "PBEsol": 729.8, "LDA": 841.7, "one-shot HSE06": 667.6, "HSE06": 665.2}, {"member": "at +1.5% biaxial strain", "note": "A film that we count as having left this phase is 0.26 J/m² lower in r²SCAN+rVV10. Any faces with which it leaves its phase are passed over, so its faces needn't be those that it has at other thicknesses.", "r²SCAN+rVV10": 830.6, "r²SCAN": 726.0, "PBEsol": 712.6, "LDA": 834.0, "one-shot HSE06": 646.8, "HSE06": 644.6}, {"member": "at +3% biaxial strain", "note": "A film that we count as having left this phase is 0.20 J/m² lower in r²SCAN+rVV10. Any faces with which it leaves its phase are passed over, so its faces needn't be those that it has at other thicknesses.", "r²SCAN+rVV10": 830.7, "r²SCAN": 721.2, "PBEsol": 710.2, "LDA": 841.9, "one-shot HSE06": 642.5, "HSE06": 640.4}, {"member": "with its lattice free", "note": "It isn't the lowest form, as even at the crystal's own lattice a film that we count as having left this phase lies 0.30 J/m² lower in r²SCAN+rVV10.", "r²SCAN+rVV10": 826.0, "r²SCAN": 719.2, "PBEsol": 707.6, "LDA": 834.3, "one-shot HSE06": 640.2, "HSE06": 638.0}], "agreement": {"margin": 3.0, "all methods": {"on_each_member's_sign": {"agree": 6, "disagree": 0}, "on_each_pair's_order": {"agree": 11, "disagree": 1, "too_close_to_tell": 3}}, "r²SCAN against r²SCAN+rVV10": {"on_each_member's_sign": {"agree": 6, "disagree": 0}, "on_each_pair's_order": {"agree": 13, "disagree": 0, "too_close_to_tell": 2}, "mean_difference": -98.8, "mean_absolute_difference_as_percent_of_the_mean_size": 11.6, "mean_absolute_difference_in_changes_between_members_as_percent_of_their_mean_size": 46.6}, "PBEsol against r²SCAN+rVV10": {"on_each_member's_sign": {"agree": 6, "disagree": 0}, "on_each_pair's_order": {"agree": 13, "disagree": 0, "too_close_to_tell": 2}, "mean_difference": -117.0, "mean_absolute_difference_as_percent_of_the_mean_size": 13.8, "mean_absolute_difference_in_changes_between_members_as_percent_of_their_mean_size": 10.7}, "LDA against r²SCAN+rVV10": {"on_each_member's_sign": {"agree": 6, "disagree": 0}, "on_each_pair's_order": {"agree": 12, "disagree": 0, "too_close_to_tell": 3}, "mean_difference": -1.33, "mean_absolute_difference_as_percent_of_the_mean_size": 1.1, "mean_absolute_difference_in_changes_between_members_as_percent_of_their_mean_size": 47.4}, "one-shot HSE06 against r²SCAN+rVV10": {"on_each_member's_sign": {"agree": 6, "disagree": 0}, "on_each_pair's_order": {"agree": 13, "disagree": 0, "too_close_to_tell": 2}, "mean_difference": -172.0, "mean_absolute_difference_as_percent_of_the_mean_size": 20.3, "mean_absolute_difference_in_changes_between_members_as_percent_of_their_mean_size": 85.8}, "HSE06 against r²SCAN+rVV10": {"on_each_member's_sign": {"agree": 6, "disagree": 0}, "on_each_pair's_order": {"agree": 13, "disagree": 0, "too_close_to_tell": 2}, "mean_difference": -174.0, "mean_absolute_difference_as_percent_of_the_mean_size": 20.6, "mean_absolute_difference_in_changes_between_members_as_percent_of_their_mean_size": 85.3}}}, {"quantity": "the film's gap, in eV", "methods_and_checks": ["Single points, in VASP unless another code is named, on r²SCAN+rVV10 structures that the learned potential PET-MAD searched, at 0 K with static nuclei. One-shot HSE06 is HSE06's energy and levels on r²SCAN+rVV10's orbitals, without self-consistency. The crystals' ionisation energies in HSE06, one-shot or self-consistent, against 9 from photoemission on oxides and GaN: 7% off on average (our mark is 10%), and 3 are too large in size; the changes between them are 71% off (mark 50%), and 24 of 27 go the right way. This missed our marks. A search with twice the effort, from another seed, found a lower form, by over 0.02 J/m², in 0 of 40 bare films that keep their phase. The largest gain was 0.00 J/m², or 0% of their mean surface energy. The records give the forms so found, but a film with no such start may have missed as much. One-shot gaps are wider than self-consistent ones by 10% in TiO2, 32% in CeO2, and within 5% of them in our other compounds that had both."], "members": [{"member": "at -3% biaxial strain", "note": "A film that we count as having left this phase is 0.66 J/m² lower in r²SCAN+rVV10. Any faces with which it leaves its phase are passed over, so its faces needn't be those that it has at other thicknesses.", "r²SCAN+rVV10": 3.84, "one-shot HSE06": 5.05, "HSE06": 4.89}, {"member": "at -1.5% biaxial strain", "note": "A film that we count as having left this phase is 0.54 J/m² lower in r²SCAN+rVV10. Any faces with which it leaves its phase are passed over, so its faces needn't be those that it has at other thicknesses.", "r²SCAN+rVV10": 4.38, "one-shot HSE06": 5.47, "HSE06": 5.39}, {"member": "at its crystal's own lattice", "note": "A film that we count as having left this phase is 0.37 J/m² lower in r²SCAN+rVV10. Any faces with which it leaves its phase are passed over, so its faces needn't be those that it has at other thicknesses.", "r²SCAN+rVV10": 4.53, "one-shot HSE06": 5.62, "HSE06": 5.54}, {"member": "at +1.5% biaxial strain", "note": "A film that we count as having left this phase is 0.26 J/m² lower in r²SCAN+rVV10. Any faces with which it leaves its phase are passed over, so its faces needn't be those that it has at other thicknesses.", "r²SCAN+rVV10": 4.7, "one-shot HSE06": 5.79, "HSE06": 5.71}, {"member": "at +3% biaxial strain", "note": "A film that we count as having left this phase is 0.20 J/m² lower in r²SCAN+rVV10. Any faces with which it leaves its phase are passed over, so its faces needn't be those that it has at other thicknesses.", "r²SCAN+rVV10": 4.75, "one-shot HSE06": 5.93, "HSE06": 5.86}, {"member": "with its lattice free", "note": "It isn't the lowest form, as even at the crystal's own lattice a film that we count as having left this phase lies 0.30 J/m² lower in r²SCAN+rVV10.", "r²SCAN+rVV10": 4.8, "one-shot HSE06": 5.88, "HSE06": 5.8}], "agreement": {"margin": 0.05, "all methods": {"on_each_member's_sign": {"agree": 6, "disagree": 0}, "on_each_pair's_order": {"agree": 13, "disagree": 0, "too_close_to_tell": 2}}, "one-shot HSE06 against r²SCAN+rVV10": {"on_each_member's_sign": {"agree": 6, "disagree": 0}, "on_each_pair's_order": {"agree": 13, "disagree": 0, "too_close_to_tell": 2}, "mean_difference": 1.12, "mean_absolute_difference_as_percent_of_the_mean_size": 25.0, "mean_absolute_difference_in_changes_between_members_as_percent_of_their_mean_size": 15.1}, "HSE06 against r²SCAN+rVV10": {"on_each_member's_sign": {"agree": 6, "disagree": 0}, "on_each_pair's_order": {"agree": 13, "disagree": 0, "too_close_to_tell": 2}, "mean_difference": 1.03, "mean_absolute_difference_as_percent_of_the_mean_size": 22.9, "mean_absolute_difference_in_changes_between_members_as_percent_of_their_mean_size": 11.0}}}, {"quantity": "the crystal's ionisation energy through the film's faces, as their mean, in eV", "methods_and_checks": ["Single points, in VASP unless another code is named, on r²SCAN+rVV10 structures that the learned potential PET-MAD searched, at 0 K with static nuclei. One-shot HSE06 is HSE06's energy and levels on r²SCAN+rVV10's orbitals, without self-consistency. The crystals' ionisation energies in HSE06, one-shot or self-consistent, against 9 from photoemission on oxides and GaN: 7% off on average (our mark is 10%), and 3 are too large in size; the changes between them are 71% off (mark 50%), and 24 of 27 go the right way. This missed our marks. A search with twice the effort, from another seed, found a lower form, by over 0.02 J/m², in 0 of 40 bare films that keep their phase. The largest gain was 0.00 J/m², or 0% of their mean surface energy. The records give the forms so found, but a film with no such start may have missed as much. One-shot gaps are wider than self-consistent ones by 10% in TiO2, 32% in CeO2, and within 5% of them in our other compounds that had both."], "members": [{"member": "at -3% biaxial strain", "note": "A film that we count as having left this phase is 0.66 J/m² lower in r²SCAN+rVV10. Any faces with which it leaves its phase are passed over, so its faces needn't be those that it has at other thicknesses.", "r²SCAN+rVV10": 8.18, "one-shot HSE06": 8.92, "HSE06": 8.93}, {"member": "at -1.5% biaxial strain", "note": "A film that we count as having left this phase is 0.54 J/m² lower in r²SCAN+rVV10. Any faces with which it leaves its phase are passed over, so its faces needn't be those that it has at other thicknesses.", "r²SCAN+rVV10": 8.01, "one-shot HSE06": 8.77, "HSE06": 8.76}, {"member": "at its crystal's own lattice", "note": "A film that we count as having left this phase is 0.37 J/m² lower in r²SCAN+rVV10. Any faces with which it leaves its phase are passed over, so its faces needn't be those that it has at other thicknesses.", "r²SCAN+rVV10": 8.13, "one-shot HSE06": 8.87, "HSE06": 8.87}, {"member": "at +1.5% biaxial strain", "note": "A film that we count as having left this phase is 0.26 J/m² lower in r²SCAN+rVV10. Any faces with which it leaves its phase are passed over, so its faces needn't be those that it has at other thicknesses.", "r²SCAN+rVV10": 8.13, "one-shot HSE06": 8.87, "HSE06": 8.87}, {"member": "at +3% biaxial strain", "note": "A film that we count as having left this phase is 0.20 J/m² lower in r²SCAN+rVV10. Any faces with which it leaves its phase are passed over, so its faces needn't be those that it has at other thicknesses.", "r²SCAN+rVV10": 8.09, "one-shot HSE06": 8.83, "HSE06": 8.83}, {"member": "with its lattice free", "note": "It isn't the lowest form, as even at the crystal's own lattice a film that we count as having left this phase lies 0.30 J/m² lower in r²SCAN+rVV10.", "r²SCAN+rVV10": 8.33, "one-shot HSE06": 9.07, "HSE06": 9.08}], "agreement": {"margin": 0.05, "all methods": {"on_each_member's_sign": {"agree": 6, "disagree": 0}, "on_each_pair's_order": {"agree": 10, "disagree": 0, "too_close_to_tell": 5}}, "one-shot HSE06 against r²SCAN+rVV10": {"on_each_member's_sign": {"agree": 6, "disagree": 0}, "on_each_pair's_order": {"agree": 10, "disagree": 0, "too_close_to_tell": 5}, "mean_difference": 0.743, "mean_absolute_difference_as_percent_of_the_mean_size": 9.1, "mean_absolute_difference_in_changes_between_members_as_percent_of_their_mean_size": 5.3}, "HSE06 against r²SCAN+rVV10": {"on_each_member's_sign": {"agree": 6, "disagree": 0}, "on_each_pair's_order": {"agree": 10, "disagree": 0, "too_close_to_tell": 5}, "mean_difference": 0.745, "mean_absolute_difference_as_percent_of_the_mean_size": 9.1, "mean_absolute_difference_in_changes_between_members_as_percent_of_their_mean_size": 4.8}}}, {"quantity": "the mean surface stress, in N/m", "methods_and_checks": ["Single points, in VASP unless another code is named, on r²SCAN+rVV10 structures that the learned potential PET-MAD searched, at 0 K with static nuclei. One-shot HSE06 is HSE06's energy and levels on r²SCAN+rVV10's orbitals, without self-consistency. It hasn't been checked against measurements. A search with twice the effort, from another seed, found a lower form, by over 0.02 J/m², in 0 of 40 bare films that keep their phase. The largest gain was 0.00 J/m², or 0% of their mean surface energy. The records give the forms so found, but a film with no such start may have missed as much."], "members": [{"member": "at -3% biaxial strain", "note": "A film that we count as having left this phase is 0.66 J/m² lower in r²SCAN+rVV10. Any faces with which it leaves its phase are passed over, so its faces needn't be those that it has at other thicknesses.", "r²SCAN+rVV10": 8.01}, {"member": "at -1.5% biaxial strain", "note": "A film that we count as having left this phase is 0.54 J/m² lower in r²SCAN+rVV10. Any faces with which it leaves its phase are passed over, so its faces needn't be those that it has at other thicknesses.", "r²SCAN+rVV10": -1.52}, {"member": "at its crystal's own lattice", "note": "A film that we count as having left this phase is 0.37 J/m² lower in r²SCAN+rVV10. Any faces with which it leaves its phase are passed over, so its faces needn't be those that it has at other thicknesses.", "r²SCAN+rVV10": -2.36}, {"member": "at +1.5% biaxial strain", "note": "A film that we count as having left this phase is 0.26 J/m² lower in r²SCAN+rVV10. Any faces with which it leaves its phase are passed over, so its faces needn't be those that it has at other thicknesses.", "r²SCAN+rVV10": -2.89}, {"member": "at +3% biaxial strain", "note": "A film that we count as having left this phase is 0.20 J/m² lower in r²SCAN+rVV10. Any faces with which it leaves its phase are passed over, so its faces needn't be those that it has at other thicknesses.", "r²SCAN+rVV10": -3.22}]}]}